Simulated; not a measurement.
{"formula": "LuBi(BO3)2", "space_group": "R-3", "property": "electric field gradients and quadrupole couplings", "method": {"name": "r²SCAN", "program": "dft", "known_error": "In our tests on 74 crystals, 83 quadrupole couplings of various elements lay typically 10% from the measured ones, and within 25% four times in five, though small ones can be far off."}, "notes": ["The gradients are for atoms at rest. Vzz is the tensor's principal value of largest size. A coupling is the size of eQVzz/h, for the isotope's tabulated quadrupole moment Q (Stone, IAEA, INDC(NDS)-0833, 2021, and for Bi arXiv:2503.19488). The gradients are calculated with harder PAW data than usual, which can change the gradients at elements other than Bi by about a tenth.", "Spin–orbit coupling is left out, which can move the gradients at and beside Lu and Bi. In our tests it moved some heavy elements' by next to nothing, and Bi's in Bi₂Se₃ by over half.", "The remaining notes are on the crystal's structure and ground state.", "With spin–orbit coupling a gap in r²SCAN is usually too narrow, so it needn't be nearer the real one than the gap without."], "values": {"sites": {"Lu": {"Vzz_1e21_V_per_m2": -10.2, "asymmetry": 0.0, "isotope": "175Lu", "quadrupole_coupling_size_MHz": 857, "highest_NQR_line_MHz": 184}, "Bi": {"Vzz_1e21_V_per_m2": -7.17, "asymmetry": 0.0, "Vzz_axis": "along c", "isotope": "209Bi", "quadrupole_coupling_size_MHz": 73.2, "highest_NQR_line_MHz": 12.2}, "B": {"Vzz_1e21_V_per_m2": 3.14, "asymmetry": 0.0, "isotope": "11B", "quadrupole_coupling_size_MHz": 3.08, "highest_NQR_line_MHz": 1.54}, "O": {"Vzz_1e21_V_per_m2": -5.93, "asymmetry": 0.73, "isotope": "17O", "quadrupole_coupling_size_MHz": 3.67, "highest_NQR_line_MHz": 1.01}}}, "structure": {"cell": {"a": 5.025, "c": 16.617}, "sites": [["Lu", "3a", 0, 0, 0], ["Bi", "3b", 0, 0, 0.5], ["B", "6c", 0, 0, 0.2528], ["O", "18f", 0.0215, 0.2844, 0.7473]], "relaxed_in": "r²SCAN", "starting_structure": "a calculated one, made by putting other elements into a structure from the Materials Project or the Crystallography Open Database and relaxing it with the learned potential PET-OMat"}, "ground_state": {"method": "r²SCAN", "program": "dft", "energy_above_hull_meV_per_atom": 11, "magnetic_order": "none"}, "notes_on_the_results": {"notes": ["By Löwdin's projections, Bi's p orbital along the axis of Vzz holds 0.49 electrons, and the two across it 0.45 each on average. These counts move charge from anions to cations, so they compare only between sites with like neighbours, and to about 0.03 electron. In our tests an imbalance of under 0.2 electron followed the gradient poorly.", "The remaining notes are on the crystal's structure and ground state.", "Without spin–orbit coupling, a wide gap in r²SCAN of an oxide of Bi is typically within about 10% of the measured edge of absorption."]}, "run_times": {"this_property": ["r²SCAN single point with electric field gradients (10 atoms, 320 k-points, 800 eV cutoff): 14 s on 4 vCPUs (AMD EPYC).", "r²SCAN single point (10 atoms, 320 k-points): 8 s on 4 vCPUs (AMD EPYC).", "Together these used 88 vCPU-seconds."]}}